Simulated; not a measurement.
{"what": "the N 1s, O 1s, C 1s and Si 2p XPS lines at a defect", "defect": "N in place of C", "passivant": "H", "place": "2.4 Å into the 4H-SiC from interface 1, 4H-SiC(11-20) under SiO₂", "stack": "SiO₂ on 4H-SiC(11-20)", "model": "The clean cell has 247 atoms and is 10.7 × 10.1 Å in the plane. It repeats 15 Å of 4H-SiC and 11 Å of amorphous SiO₂, with no vacuum. In the plane the 4H-SiC has r²SCAN's lattice constant (a = 3.078 Å). The film is one small, fully bonded network of about 2.2 g/cm³, which stands in for the glass. Interface 1 has seven Si–O, four C–Si and three C–O bonds to the film. Interface 2 has seven Si–O, five C–Si and two C–O bonds to the film. The cell is one of 48 networks that were annealed by switching bonds under a model of springs, with four H atoms on chosen sorts of site. The learned potential PET-MAD relaxed the lowest, and r²SCAN chose among eight for a low energy, a clean gap, a small field in the channel and a usual density. The cell was aged until 47 anneals and pushes with PET-MAD proposed nothing that r²SCAN put 0.01 eV lower. r²SCAN then relaxed its atoms and its period. A real interface has many local structures, and this is only one.", "method": "XPS binding energies by ΔSCF in VASP 6.6.1, with plane waves to 420 eV and PAW potentials, in the screened hybrid HSE06, the meta-GGA r²SCAN and the GGA PBEsol, each self-consistent. A binding energy is the total energy with one core electron taken from one atom, less the ground state's, with the atoms held. The valence electrons relax about the hole. The hole is spherical and has no spin, and the other core electrons are frozen, so there are no multiplets, spin–orbit splittings, satellites or widths. The structures were relaxed beforehand in our DFT code's HSE06. The runs have the one k-point (¼, ¼, ¼). The electron leaves the cell, and the hole's periodic images are removed by this study's own solution of Komsa and Pasquarello's model, with the layers' calculated optical permittivities. That leaves a lone hole at its nearest interface, with the thick layer on each side going on for ever, and with any layer of under 8.5 Å between them as it is. No layer has free carriers. The defect has the lowest form that a search found near its site, from starts that were built by rule or proposed by learned potentials. It's named as it was built, and its bonds show what it became. Only a few of the added and near atoms have a hole. Most near ones were picked for a bond to an added atom or for the largest change of their potential in our DFT code, so they aren't typical. Each charge has the spin that a search for lower electronic states found in our DFT code, and keeps it with the hole. Of the charges that stayed at the defect, those given are up to three that HSE06 has lowest as the Fermi level crosses the gap of 4H-SiC, with the one at its top, and the neutral one of a bare O vacancy. None under −4 was tried, and those over +4 only for some impurities and added protons. The defect's own images are removed by that model too, with static permittivities, and its cell is lined up with the clean stack at the far atoms. The PAW files are C, H, N, O and Si_GW. VASP's warning from BRMIX comes once, as a charged cell's run starts from neutral atoms' densities, and is harmless there. Where mixing didn't settle, a run went on by direct minimisation, and any error from FEXCP is that first try's.", "known_errors": "Against measurements, this study's HSE06 values (r²SCAN's at metals) were off on average by 0.32 eV (28.4%) in 55 shifts of atoms at interfaces or defects (with the right sign in 50 of the 51 of 0.3 eV or more), 0.33 eV (12.1%) in 16 shifts between layers (with the right sign in 16 of the 16 of 0.3 eV or more) and 0.42 eV (42% of a typical shift of 1 eV) in 38 lines counted from another element's or from a metal's Fermi level. Our marks are 25% with nine right signs in ten for each of the first two groups, and 0.5 eV for the third. By those, the first misses. Without GeO₂'s values, whose miss led us to change Ge's PAW file, the first group was 0.29 eV (26.6%) off, and the first misses. 49 more measured values have no calculated one. A measured peak's assignment to a bonding is itself often inferred, and some were measured on another shell, as Ga's and Ge's 3d. Of the shifts in the first two groups, O's 12 were 0.50 eV (32.1%) off; Si's 36 were 0.20 eV (10.8%) off. As a test of the frozen core, HSE06's shifts between gas molecules were set against all-electron ΔSCF in PySCF: N 1s was, on average over 5 shifts, 0.07 eV (2%) off; O 1s was, on average over 15 shifts, 0.02 eV (1%) off; C 1s was, on average over 6 shifts, 0.09 eV (2%) off, mostly too large; Si 2p was, on average over 5 shifts, 0.26 eV (12%) too large. In r²SCAN, a cell of twice the area moved six shifts in three clean stacks by up to 0.04 eV (4% of a shift of 1 eV), and a 4 × 4 mesh of k-points by up to 0.01. A shift between two layers includes this model's interface dipole. Its error can only be judged from the band offsets, which have the functional's own error too. Over this study's defects the size checks average 0.02, 0.03 and 0.07 eV at charges 0, ±1 and ±2 (about 9, 3 and 6% of the initial-state changes), though far-reaching forms have none. At ±3 and ±4, where few have one, the correction for the defect's images averages 0.4 eV (25%). No higher charge has one, so those are the least sure. ", "conventions": "A shift is positive where the binding energy is higher, and counts from a layer's mean line in the clean stack: O 1s from that of the amorphous SiO₂ and C 1s and Si 2p from that of the 4H-SiC. A mean line is that of the layer's regular inner atoms, with their mean initial state and the mean screening of up to three of them. A shift's initial-state part is that of the core's Kohn–Sham level in the ground state, and its final-state part is the rest, which comes from how the hole is screened. Each binding energy is calculated as a difference from the same line in a gas, and put on an absolute scale by the measured N 1s at 405.56 eV in NH₃ (as given in Huang, J. Chem. Theory Comput., 20, 7990, 2024), O 1s at 539.9 eV in H₂O (as given in Huang, J. Chem. Theory Comput., 20, 7990, 2024), C 1s at 290.91 eV in CH₄ (as given in Huang, J. Chem. Theory Comput., 20, 7990, 2024) and Si 2p at 107.3 eV in SiH₄ (as given in Ozaki, arXiv:1607.05544, 2016). A shift uses no measured value. The valence edge of 4H-SiC is its bulk's, at the layer's middle in the clean stack, in each functional's own bands, and a crystal's includes spin–orbit coupling. Its distance from this cell's last filled level is our DFT code's, with r²SCAN's for PBEsol. A measurement from the Fermi level is higher by that level's height over the edge. An IAO charge is an atom's charge in our DFT code's intrinsic atomic orbitals, in HSE06, without the hole. Atoms keep their numbers in the clean stack. A depth counts from the plane that divides two layers, which an interface's own atoms can lie on either side of. Both interfaces are 4H-SiC(11-20) under SiO₂. Added atoms follow the last. A change is an atom's binding energy with the defect, less its own in the clean stack. Places in Å count from the defect's centre, with z across the layers.", "mean_lines_of_the_clean_stack": [{"line": "Si 2p", "layer": "4H-SiC", "inner_atoms": 48, "of_which_a_hole_counts_in_the_mean": 1, "shift_eV": "the zero", "Si 2p binding energy from the valence edge of 4H-SiC, eV": {"HSE06": 99.23, "r²SCAN": 99.61, "PBEsol": 99.81}, "standard_deviation_of_their_initial_state_shifts_in_PBEsol_eV": 0.04, "slope_of_the_layer's_initial_state_shifts_along_z_in_PBEsol_eV_per_nm": -0.04, "part of the line that is screening by the other layers, in the continuum model, eV": 0.04}, {"line": "C 1s", "layer": "4H-SiC", "inner_atoms": 48, "of_which_a_hole_counts_in_the_mean": 1, "shift_eV": "the zero", "C 1s binding energy from the valence edge of 4H-SiC, eV": {"HSE06": 281.5, "r²SCAN": 281.83, "PBEsol": 282.27}, "standard_deviation_of_their_initial_state_shifts_in_PBEsol_eV": 0.05, "slope_of_the_layer's_initial_state_shifts_along_z_in_PBEsol_eV_per_nm": -0.04, "part of the line that is screening by the other layers, in the continuum model, eV": 0.04}, {"line": "Si 2p", "layer": "amorphous SiO₂", "inner_atoms": 14, "of_which_a_hole_counts_in_the_mean": 3, "shift_eV": {"HSE06": 2.46, "r²SCAN": 2.53, "PBEsol": 2.36}, "Si 2p binding energy from the valence edge of 4H-SiC, eV": {"HSE06": 101.69, "r²SCAN": 102.14, "PBEsol": 102.17}, "standard_deviation_of_their_initial_state_shifts_in_PBEsol_eV": 0.17, "slope_of_the_layer's_initial_state_shifts_along_z_in_PBEsol_eV_per_nm": -0.17, "part of the line that is screening by the other layers, in the continuum model, eV": -0.17}, {"line": "O 1s", "layer": "amorphous SiO₂", "inner_atoms": 26, "of_which_a_hole_counts_in_the_mean": 3, "shift_eV": "the zero", "O 1s binding energy from the valence edge of 4H-SiC, eV": {"HSE06": 530.8, "r²SCAN": 531.32, "PBEsol": 531.57}, "standard_deviation_of_their_initial_state_shifts_in_PBEsol_eV": 0.13, "slope_of_the_layer's_initial_state_shifts_along_z_in_PBEsol_eV_per_nm": -0.17, "part of the line that is screening by the other layers, in the continuum model, eV": -0.19}], "the_same_atoms_in_the_clean_stack": [{"atom": "O213", "place": "0.5 Å into the amorphous SiO₂ from interface 1", "bonds_angstrom": {"Si168": 1.649, "Si153": 1.662}, "bond_angles_degrees": [122], "iao_charge": -0.89, "O 1s shift, eV": {"HSE06": -0.78, "r²SCAN": -0.78, "PBEsol": -0.82}, "parts_of_PBEsol's_shift_eV": {"initial_state": 0.12, "final_state": -0.94}}, {"atom": "C154", "place": "0.8 Å into the 4H-SiC from interface 1", "bonds_angstrom": {"O241": 1.463, "Si153": 1.849, "Si155": 1.867, "Si135": 1.907}, "iao_charge": -0.63, "C 1s shift, eV": {"HSE06": 1.36, "r²SCAN": 1.37, "PBEsol": 1.32}, "parts_of_PBEsol's_shift_eV": {"initial_state": 0.96, "final_state": 0.36}}, {"atom": "Si153", "place": "0.8 Å into the 4H-SiC from interface 1", "bonds_angstrom": {"O213": 1.662, "C132": 1.813, "C154": 1.849, "C146": 1.85}, "iao_charge": 1.29, "Si 2p shift, eV": {"HSE06": 0.23, "r²SCAN": 0.25, "PBEsol": 0.21}, "parts_of_PBEsol's_shift_eV": {"initial_state": -0.11, "final_state": 0.32}}], "with_the_defect": [{"charge": "+2", "net_spin_moment_mu_B": 0, "Fermi levels at which our DFT code's HSE06 has it lowest of the charges that stayed at the defect, in eV over the valence edge of 4H-SiC where that layer comes nearest, in a gap of 3.13 eV": [0.0, 0.42], "place": "0.5 Å into the 4H-SiC from interface 1", "new_bonds_angstrom": {"Si121–N248": 1.96, "Si131–N248": 1.92, "Si141–N248": 1.9, "Si153–N248": 1.76, "O213–H249": 0.97}, "atoms_with_a_hole": [{"atom": "N248", "which": "added", "place": "2.3 Å into the 4H-SiC from interface 1", "bonds_angstrom": {"Si153": 1.764, "Si141": 1.898, "Si131": 1.918, "Si121": 1.959}, "iao_charge": -0.94, "N 1s binding energy from the valence edge of 4H-SiC, eV": {"HSE06": 398.65, "r²SCAN": 399.0, "PBEsol": 399.15}}, {"atom": "O213", "which": "bonded to the added H", "place": "0.5 Å into the amorphous SiO₂ from interface 1", "bonds_angstrom": {"H249": 0.974, "Si153": 1.795, "Si168": 1.803}, "bond_angles_degrees": [116, 116, 121], "iao_charge": -0.72, "O 1s shift, eV": {"HSE06": 3.63, "r²SCAN": 3.58, "PBEsol": 3.28}, "parts_of_PBEsol's_shift_eV": {"initial_state": 3.92, "final_state": -0.64}, "change_eV": {"HSE06": 4.42, "r²SCAN": 4.37, "PBEsol": 4.1}, "parts_of_PBEsol's_change_eV": {"initial_state": 3.8, "final_state": 0.3}}, {"atom": "C154", "which": "2.6 Å from the defect's centre", "place": "0.8 Å into the 4H-SiC from interface 1", "bonds_angstrom": {"O241": 1.464, "Si153": 1.816, "Si155": 1.868, "Si135": 1.926}, "iao_charge": -0.62, "C 1s shift, eV": {"HSE06": 2.8, "r²SCAN": 2.78, "PBEsol": 2.63}, "parts_of_PBEsol's_shift_eV": {"initial_state": 2.28, "final_state": 0.35}, "change_eV": {"HSE06": 1.44, "r²SCAN": 1.41, "PBEsol": 1.3}, "parts_of_PBEsol's_change_eV": {"initial_state": 1.33, "final_state": -0.03}}, {"atom": "Si153", "which": "bonded to the added N", "place": "0.9 Å into the 4H-SiC from interface 1", "bonds_angstrom": {"N248": 1.764, "O213": 1.795, "C146": 1.804, "C154": 1.816}, "iao_charge": 1.32, "Si 2p shift, eV": {"HSE06": 2.75, "r²SCAN": 2.71, "PBEsol": 2.49}, "parts_of_PBEsol's_shift_eV": {"initial_state": 2.19, "final_state": 0.3}, "change_eV": {"HSE06": 2.52, "r²SCAN": 2.46, "PBEsol": 2.29}, "parts_of_PBEsol's_change_eV": {"initial_state": 2.3, "final_state": -0.01}}], "near_atoms_angstrom": {"Si153": [-0.66, 0.65, -0.44], "O213": [0.3, 0.19, 1.0], "N248": [0.2, -0.03, -1.82], "H249": [-0.2, 0.03, 1.82], "C146": [-2.38, 0.13, -0.25], "Si168": [1.98, 0.81, 1.24], "C154": [-0.72, 2.46, -0.29], "Si131": [0.14, -1.94, -1.75], "Si141": [1.95, 0.69, -1.81], "O241": [-1.34, 2.33, 1.03], "Si181": [0.55, -2.81, 1.25], "Si179": [-2.69, 1.34, 1.2], "Si121": [-0.77, 0.66, -3.37], "C138": [1.91, -2.47, -1.74], "O218": [-0.08, -2.41, 2.67], "O236": [2.51, 0.44, 2.69], "O191": [-2.74, 0.53, 2.57], "C118": [-0.75, -2.48, -3.28], "C120": [2.8, 0.04, -3.3], "O240": [-1.11, 1.0, 4.39]}, "PBEsol's initial-state changes of the near atoms' lines, with no hole, eV": {"Si153 2p": 2.3, "O213 1s": 3.8, "C146 1s": 1.23, "Si168 2p": 1.69, "Si131 2p": 1.5, "Si141 2p": 1.6, "O241 1s": 1.33, "Si181 2p": 0.94, "Si179 2p": 1.08, "Si121 2p": 1.53, "C138 1s": 0.94, "O218 1s": 1.0, "O236 1s": 1.27, "O191 1s": 1.05, "C118 1s": 0.91, "C120 1s": 0.92, "O240 1s": 0.83}}, {"charge": "0", "net_spin_moment_mu_B": 0, "Fermi levels at which our DFT code's HSE06 has it lowest of the charges that stayed at the defect, in eV over the valence edge of 4H-SiC where that layer comes nearest, in a gap of 3.13 eV": [0.43, 3.13], "place": "2.1 Å into the 4H-SiC from interface 1", "new_bonds_angstrom": {"Si121–N248": 1.79, "Si131–N248": 1.78, "Si141–N248": 1.79, "Si153–O241": 1.62, "C154–H249": 1.09}, "broken_bonds_angstrom": {"C154–O241": 2.83}, "atoms_with_a_hole": [{"atom": "N248", "which": "added", "place": "2.5 Å into the 4H-SiC from interface 1", "bonds_angstrom": {"Si131": 1.784, "Si121": 1.787, "Si141": 1.789}, "bond_angles_degrees": [115, 117, 117], "iao_charge": -1.05, "N 1s binding energy from the valence edge of 4H-SiC, eV": {"HSE06": 395.96, "r²SCAN": 396.35, "PBEsol": 396.7}}, {"atom": "O213", "which": "2.7 Å from the defect's centre", "place": "0.5 Å into the amorphous SiO₂ from interface 1", "bonds_angstrom": {"Si153": 1.632, "Si168": 1.636}, "bond_angles_degrees": [129], "iao_charge": -0.9, "O 1s shift, eV": {"HSE06": -0.56, "r²SCAN": -0.55, "PBEsol": -0.6}, "parts_of_PBEsol's_shift_eV": {"initial_state": 0.15, "final_state": -0.75}, "change_eV": {"HSE06": 0.23, "r²SCAN": 0.24, "PBEsol": 0.22}, "parts_of_PBEsol's_change_eV": {"initial_state": 0.03, "final_state": 0.19}}, {"atom": "C154", "which": "bonded to the added H", "place": "1.0 Å into the 4H-SiC from interface 1", "bonds_angstrom": {"H249": 1.094, "Si153": 1.792, "Si155": 1.822, "Si135": 1.841}, "iao_charge": -1.11, "C 1s shift, eV": {"HSE06": -0.31, "r²SCAN": -0.26, "PBEsol": -0.3}, "parts_of_PBEsol's_shift_eV": {"initial_state": -0.82, "final_state": 0.52}, "change_eV": {"HSE06": -1.67, "r²SCAN": -1.63, "PBEsol": -1.63}, "parts_of_PBEsol's_change_eV": {"initial_state": -1.78, "final_state": 0.15}}, {"atom": "Si153", "which": "2.4 Å from the defect's centre", "place": "0.1 Å into the amorphous SiO₂ from interface 1", "bonds_angstrom": {"O241": 1.616, "O213": 1.632, "C154": 1.792, "C146": 1.892}, "iao_charge": 1.51, "Si 2p shift, eV": {"HSE06": 0.64, "r²SCAN": 0.7, "PBEsol": 0.59}, "parts_of_PBEsol's_shift_eV": {"initial_state": -0.04, "final_state": 0.63}, "change_eV": {"HSE06": 0.41, "r²SCAN": 0.45, "PBEsol": 0.38}, "parts_of_PBEsol's_change_eV": {"initial_state": 0.08, "final_state": 0.3}}], "near_atoms_angstrom": {"H249": [-0.25, 0.89, 0.4], "N248": [0.25, -0.89, -0.4], "Si121": [-0.74, -0.19, -1.71], "Si141": [1.88, -0.16, -0.22], "C154": [-0.62, 1.63, 1.1], "Si153": [-1.01, 0.27, 2.2], "C122": [-0.79, 1.71, -1.72], "C142": [1.87, 1.74, -0.2], "Si131": [0.12, -2.65, -0.15], "O213": [0.32, -0.56, 2.64], "Si135": [-1.71, 2.37, -0.19], "Si155": [1.02, 2.37, 1.37], "C146": [-2.52, -0.66, 1.55], "Si123": [0.97, 2.37, -1.71], "C114": [-2.52, -0.78, -1.63], "C100": [0.12, -0.78, -3.26], "C120": [2.81, -0.77, -1.71], "C118": [-0.78, -3.3, -1.67], "C138": [1.89, -3.28, -0.13]}, "PBEsol's initial-state changes of the near atoms' lines, with no hole, eV": {"Si121 2p": 0.31, "Si141 2p": 0.37, "C154 1s": -1.78, "Si153 2p": 0.08, "C122 1s": -0.04, "C142 1s": -0.05, "Si131 2p": 0.32, "O213 1s": 0.03, "Si135 2p": 0.02, "Si155 2p": 0.03, "C146 1s": 0.03, "Si123 2p": 0.02, "C114 1s": 0.16, "C100 1s": -0.04, "C120 1s": -0.02, "C118 1s": 0.04, "C138 1s": 0.06}}], "agreement_of_the_functionals_on_the_changes": {"margin": 0.1, "all methods": {"on_each_atom's_sign": {"agree": 6, "disagree": 0}, "on_each_pair's_order": {"agree": 15, "disagree": 0}}, "r²SCAN against HSE06": {"on_each_atom's_sign": {"agree": 6, "disagree": 0}, "on_each_pair's_order": {"agree": 15, "disagree": 0}, "mean_difference": -0.00833, "mean_absolute_difference_as_percent_of_the_mean_size": 2.2, "mean_absolute_difference_in_changes_between_atoms_as_percent_of_their_mean_size": 2.1}, "PBEsol against HSE06": {"on_each_atom's_sign": {"agree": 6, "disagree": 0}, "on_each_pair's_order": {"agree": 15, "disagree": 0}, "mean_difference": -0.115, "mean_absolute_difference_as_percent_of_the_mean_size": 7.2, "mean_absolute_difference_in_changes_between_atoms_as_percent_of_their_mean_size": 6.7}}, "median minutes for one hole on 32 CPUs, with each functional starting from the last one's orbitals": {"PBEsol": 2.1, "r²SCAN": 3.1, "HSE06": 13.0}, "run_times": ["single points of the ground state in VASP, in PBEsol, then r²SCAN, then HSE06, 3 runs (247 to 248 atoms): 1,038 to 1,309 s each on 32 vCPUs (AMD EPYC).", "single points with a core hole in VASP, in PBEsol, then r²SCAN, then HSE06, 19 runs (247 to 248 atoms): 771 to 1,725 s each on 32 vCPUs (AMD EPYC, Intel Xeon)."]}